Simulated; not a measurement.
{"step": "H in the O vacancy + H on a nearby anion → the vacancy + H₂, in a cell of charge +2", "site": "a vacancy of O", "place": "1.7 Å into the amorphous InGa₃Zn₂O₈ from interface 2, amorphous InGa₃Zn₂O₈ over amorphous HfO₂", "stack": "amorphous HfO₂ on amorphous InGa₃Zn₂O₈", "series": ["the reactions of one O vacancy (at O133, a vacancy of O) in a stack of amorphous HfO₂ on amorphous InGa₃Zn₂O₈, by the reagent", "the step H in the O vacancy + H on a nearby anion → the vacancy + H₂, in a cell of charge +2, at the O vacancy of amorphous InGa₃Zn₂O₈ in a stack of amorphous HfO₂ on amorphous InGa₃Zn₂O₈, by its depth at interface 2, amorphous InGa₃Zn₂O₈ over amorphous HfO₂", "H in the O vacancy + H on a nearby anion → the vacancy + H₂, in a cell of charge +2, at the vacancy that O133 leaves in a stack of amorphous HfO₂ on amorphous InGa₃Zn₂O₈, and in stacks made from the same glass, by the channel's share of In among In and Ga"], "model": "The clean cell has 260 atoms and is 11.0 × 11.0 Å in the plane. It repeats 14 Å of amorphous InGa₃Zn₂O₈ and 12 Å of amorphous HfO₂, with no vacuum. The periodic stack has 14 Å of amorphous InGa₃Zn₂O₈ and 12 Å of amorphous HfO₂, with two abrupt interfaces and no hydrogen. Both glasses were melted and quenched together, with walls to keep their cations from mixing, on the learned potential NEP89, and then annealed on the learned potential PET-MAD, while a restraint kept the layers from polarising along the normal. This one was chosen from 8 that r²SCAN relaxed, by their energies, gaps, built-in fields and odd coordinations. It was quenched as InGaZnO₄, and Ga then replaced half of the In, evenly in depth and on the sites with fewer neighbours. r²SCAN aged it by keeping whichever of 601 local disturbances lowered it, and relaxed its atoms and its period at a fixed area. The glass rearranged on that replacement, with atoms moving by up to 2.3 Å, so a site may have other neighbours than in the InGaZnO₄ stack. It is one model of many possible local structures.", "method": "Plane-wave PAW DFT in our DFT code, with waves that fade out about a cutoff of 510 eV and end at 561, the one k-point (¼, ¼, ¼) and 0.01 eV of Gaussian smearing. A model of springs sketched routes for this step, with its possible partners and the sides from which they meet. A learned potential followed those, and proposed 4 routes. The meta-GGA r²SCAN took a single point at each one's top, and relaxed the ends of the lowest 2, with all atoms free in a fixed lattice. It ran a climbing-image nudged elastic band of five inner images on 1 of them. The screened hybrid HSE06 then relaxed that route's ends and band again. The values in the double range-separated hybrid HISS are single points on HSE06's structures. A charge's periodic images are removed by this study's own solution of Komsa and Pasquarello's model for layered dielectrics. A band edge is the bulk's in the same functional, lined up by the potential in its layer. Every functional's start, top and end were solved with a search for lower electronic states. This is one step at one site of one model, and another mechanism can be lower. The energies have no vibrations, tunnelling or temperature.", "known_errors": "Against 10 measured activation energies of H₂'s reaction with dangling bonds and of the H's loss, with zero-point terms, HSE06 was 0.35 eV off on average (16% of their size). That missed our marks, but beat predicting no change between like cases. The others' mean misses were: HISS 0.36 eV (17%), r²SCAN 0.39 eV (18%). At the Si and Ge of a channel, its barriers counted from H₂ in the gas were on average 0.33 eV too low (21%), and its energies to free an H atom 0.48 eV too high (18%). Some of the measured barriers count from H₂ dissolved in the oxide, which could move that first error by 0.1 eV (6%) either way. Those are all in Si, SiGe, SiC or SiO₂, and no other material's, passivant's or step's energy was checked. In 162 cases drawn at random, a wider search from another seed found a top over 0.1 eV lower in r²SCAN for 11, by up to 1.05 eV (65% of its barrier). In 124 cases, VASP's r²SCAN barrier on the same structures differed by 0.01 eV on average (0.9%).", "conventions": "The reaction energy is the end's less the start's. Each is this route's own local minimum, with the reactants or the products side by side, and their lowest form can lie well under it. Atoms keep their numbers in the clean stack, but for added ones and the site's own H, which follow those, and z runs across the layers. Each near atom is given in one periodic image, so a bond may cross the cell's edge. An IAO charge is an atom's charge in our DFT code's intrinsic atomic orbitals. This thin cell's gap is wider than the bulk's, so it can hold a carrier on atoms that it would leave in a thick layer.", "bonds_in_HSE06": {"broken": ["Ga7–H261", "Ga13–O107", "In32–O192", "Zn50–O96", "O125–Hf155", "Hf150–O225", "Hf151–O207", "O181–H262"], "formed": ["Ga13–O231", "In32–O233", "In39–O181", "Hf150–O207", "H261–H262"]}, "barrier_eV": {"HSE06": 0.7, "HISS": 0.62, "r²SCAN": 0.7}, "reverse_barrier_eV": {"HSE06": 0.45, "HISS": 0.69, "r²SCAN": 0.36}, "reaction_energy_eV": {"HSE06": 0.25, "HISS": -0.06, "r²SCAN": 0.34}, "agreement_of_the_functionals": {"spread_of_the_barrier": "0.08 eV, or 11% of HSE06's barrier", "all_give_the_reaction_energy_one_sign": false}, "paths": {"HSE06": {"distance_along_it_angstrom": [0.0, 0.77, 1.68, 2.47, 3.32, 4.32, 5.34], "uncorrected_energy_eV": [0.0, 0.0, 0.02, 0.08, 0.71, 0.38, 0.28], "lengths_angstrom": {"Ga7–H261": [1.66, 1.66, 1.72, 1.73, 1.98, 2.45, 2.51], "Ga10–H261": [2.3, 2.28, 2.4, 2.64, 2.94, 3.24, 3.39], "Ga13–O107": [2.1, 2.12, 2.46, 2.71, 3.02, 3.29, 3.6], "Ga13–O231": [2.45, 2.41, 2.21, 2.16, 2.11, 2.1, 2.13], "In32–O192": [2.33, 2.34, 2.5, 2.68, 2.7, 2.73, 2.82], "In32–O233": [3.06, 2.91, 2.3, 2.19, 2.14, 2.12, 2.09], "In38–H261": [2.43, 2.45, 2.29, 2.37, 2.72, 2.49, 2.55], "In39–O181": [2.88, 2.76, 2.77, 2.67, 2.45, 2.24, 2.23], "Zn43–H261": [3.41, 3.49, 3.48, 3.23, 2.78, 2.55, 2.48], "Zn50–O96": [2.22, 2.28, 2.42, 2.65, 2.68, 2.79, 2.89], "O125–Hf155": [2.44, 2.6, 2.67, 2.8, 2.87, 2.93, 3.06], "Hf150–O207": [2.9, 2.77, 2.63, 2.49, 2.46, 2.4, 2.24], "Hf150–O225": [2.24, 2.28, 2.31, 2.38, 2.44, 2.61, 3.25], "Hf151–O207": [2.64, 2.69, 2.81, 2.96, 2.98, 3.02, 3.17], "O181–H262": [0.96, 0.96, 0.96, 0.97, 1.33, 2.1, 2.2], "H261–H262": [1.89, 1.95, 1.94, 1.72, 0.93, 0.76, 0.75]}}, "r²SCAN": {"distance_along_it_angstrom": [0.0, 0.81, 1.5, 2.76, 3.73, 4.25, 5.12], "uncorrected_energy_eV": [0.0, 0.01, 0.04, 0.72, 0.45, 0.44, 0.38], "lengths_angstrom": {"Ga7–H261": [1.67, 1.67, 1.71, 2.09, 2.42, 2.49, 2.51], "Ga10–H261": [2.3, 2.3, 2.4, 2.86, 3.23, 3.38, 3.39], "Ga13–O107": [2.12, 2.16, 2.43, 2.95, 3.19, 3.33, 3.62], "Ga13–O231": [2.44, 2.38, 2.23, 2.11, 2.09, 2.1, 2.13], "In32–O192": [2.31, 2.33, 2.42, 2.56, 2.6, 2.66, 2.75], "In32–O233": [3.04, 2.81, 2.34, 2.17, 2.14, 2.12, 2.1], "In38–H261": [2.34, 2.35, 2.24, 2.49, 2.44, 2.47, 2.51], "In39–O181": [2.84, 2.72, 2.74, 2.52, 2.26, 2.24, 2.24], "Zn43–H261": [3.42, 3.51, 3.5, 2.77, 2.6, 2.53, 2.47], "Zn50–O96": [2.19, 2.23, 2.32, 2.4, 2.59, 2.67, 2.76], "O125–Hf155": [2.4, 2.56, 2.6, 2.74, 2.82, 2.88, 2.99], "Hf150–O207": [2.92, 2.78, 2.67, 2.53, 2.48, 2.39, 2.25], "Hf150–O225": [2.23, 2.27, 2.3, 2.38, 2.46, 2.69, 3.27], "Hf151–O207": [2.61, 2.67, 2.75, 2.87, 2.91, 3.0, 3.13], "O181–H262": [0.97, 0.97, 0.97, 1.35, 2.08, 2.3, 2.18], "H261–H262": [1.95, 2.0, 1.99, 0.93, 0.76, 0.75, 0.75]}}}, "hydrogen's_vibrations_in_r²SCAN": {"moving_atoms_with_all_others_held": ["H261", "H262"], "harmonic_modes_per_cm": {"start": [652, 719, 860, 918, 1419, 3569], "top": ["482i", 607, 688, 1266, 1393, 1899], "end": [338, 433, 567, 614, 745, 4198]}, "zero_point_energy_to_add_eV": {"barrier": {"H": -0.142, "D": -0.1}, "reverse_barrier": {"H": -0.065, "D": -0.046}, "reaction_energy": {"H": -0.077, "D": -0.054}}}, "rates": {"about": "Estimates as (kT/h) exp(−barrier/kT), with any zero-point term above, and with no entropy or tunnelling. They are for atoms that already lie as at that end, so the supply of a reactant isn't in them. A barrier under 0.15 eV has none, nor has a path with no top between its ends, or an end that is held or that lies over a dip. The isotope ratio is from the harmonic partition functions of the modes above. An error of 0.1 eV is a factor of 18 at 125 °C, and of 6 at 400 °C.", "forward at 125 °C": {"log10_per_second": {"HSE06": 5.9, "HISS": 6.9, "r²SCAN": 5.9}, "spread_in_decades": 1.0, "rate_over_that_with_D_for_every_moving_H": 3.6}, "forward at 400 °C": {"log10_per_second": {"HSE06": 9.0, "HISS": 9.6, "r²SCAN": 9.0}, "spread_in_decades": 0.6, "rate_over_that_with_D_for_every_moving_H": 2.3}, "reverse at 125 °C": {"log10_per_second": {"HSE06": 8.0, "HISS": 5.0, "r²SCAN": 9.2}, "spread_in_decades": 4.2, "rate_over_that_with_D_for_every_moving_H": 2.6}, "reverse at 400 °C": {"log10_per_second": {"HSE06": 10.3, "HISS": 8.5, "r²SCAN": 10.9}, "spread_in_decades": 2.4, "rate_over_that_with_D_for_every_moving_H": 2.2}}, "electrons_in_HSE06": {"gap of amorphous InGa₃Zn₂O₈, eV": 2.86, "start": {"iao_charges": {"H261": -0.2, "H262": 0.36, "Ga7": 0.91, "Ga10": 1.04, "Zn43": 1.5, "In38": 1.21, "O181": -0.73}}, "top": {"iao_charges": {"H261": -0.18, "H262": 0.2, "Ga7": 1.03, "Ga10": 1.07, "Zn43": 1.5, "In38": 1.21, "O181": -0.78}}, "end": {"iao_charges": {"H261": 0.03, "H262": 0.01, "Ga7": 1.07, "Ga10": 1.07, "Zn43": 1.5, "In38": 1.23, "O181": -0.83}}}, "ends_in_HSE06": {"start": [{"atom": "H261", "bonds_angstrom": {"Ga7": 1.655}}, {"atom": "H262", "bonds_angstrom": {"O181": 0.963}}, {"atom": "Ga7", "bonds_angstrom": {"H261": 1.655, "O224": 1.891, "O225": 1.908, "O74": 1.92, "O107": 2.064}}, {"atom": "Ga10", "bonds_angstrom": {"O203": 1.844, "O222": 1.877, "O233": 1.909, "O231": 1.96, "O107": 1.982}}, {"atom": "Zn43", "bonds_angstrom": {"O81": 1.934, "O69": 1.987, "O228": 1.992, "O245": 2.068}, "bond_angles_degrees": [82.9, 92.1, 93.5, 114.7, 122.5, 148.0]}, {"atom": "In38", "bonds_angstrom": {"O203": 2.132, "O98": 2.162, "O228": 2.241, "O134": 2.267, "O62": 2.313, "O123": 2.36}}, {"atom": "O181", "bonds_angstrom": {"H262": 0.963, "Ga36": 1.916, "Ga27": 2.074}, "bond_angles_degrees": [103.3, 108.9, 139.8]}], "end": [{"atom": "H261", "bonds_angstrom": {"H262": 0.753}}, {"atom": "H262", "bonds_angstrom": {"H261": 0.753}}, {"atom": "Ga7", "bonds_angstrom": {"O74": 1.808, "O107": 1.818, "O225": 1.838, "O224": 1.934}, "bond_angles_degrees": [85.9, 86.4, 99.4, 113.5, 117.7, 139.6]}, {"atom": "Ga10", "bonds_angstrom": {"O203": 1.813, "O107": 1.855, "O222": 1.867, "O231": 1.93, "O233": 2.134}}, {"atom": "Zn43", "bonds_angstrom": {"O81": 1.915, "O228": 1.972, "O69": 2.011, "O245": 2.091}, "bond_angles_degrees": [82.7, 88.7, 93.6, 115.0, 133.9, 135.9]}, {"atom": "In38", "bonds_angstrom": {"O203": 2.098, "O98": 2.129, "O134": 2.208, "O228": 2.226, "O123": 2.276, "O62": 2.368}}, {"atom": "O181", "bonds_angstrom": {"Ga36": 1.828, "Ga27": 1.836, "In39": 2.227}, "bond_angles_degrees": [97.6, 122.6, 134.3]}]}, "near_atoms_in_HSE06_angstrom": {"start": {"H262": [-0.11, -0.4, 0.04], "H261": [0.27, 1.37, -0.49], "O181": [-0.58, -0.94, 0.68], "Ga7": [-0.56, 0.89, -1.84], "Ga36": [-1.01, 0.15, 2.2], "Zn43": [1.75, -0.77, 1.71], "Ga27": [0.06, -2.86, 0.25], "O74": [0.89, -0.24, -2.4], "O107": [-2.21, 1.79, -0.99], "O222": [-1.77, 1.66, 1.57], "O81": [1.8, -2.17, 0.38], "O69": [0.65, 0.37, 2.91], "O225": [-1.73, -0.55, -2.3], "O61": [-0.8, -2.64, -1.38], "In39": [-2.84, -1.65, -0.95], "Ga10": [-1.23, 2.93, 0.3], "O228": [2.87, 0.87, 1.59], "In38": [2.0, 2.68, 0.59], "O98": [3.0, 1.7, -1.06], "Hf150": [-0.16, -1.9, -3.16], "O220": [-2.01, -1.06, 3.14], "O203": [0.21, 3.68, 1.18], "O240": [-0.22, -3.29, 2.13], "Ga13": [-3.49, 1.4, 0.63], "O224": [-1.14, 1.74, -3.42], "Ga22": [2.27, 1.24, 3.41], "O86": [1.66, 2.26, -3.46], "O245": [2.25, -2.05, 3.26], "Zn54": [2.71, -3.3, 1.89], "O123": [2.09, 3.01, 2.93], "O231": [-2.98, 3.78, 0.47], "O233": [-0.72, 3.81, -1.32], "O96": [4.75, -1.41, 0.24], "O62": [2.04, 4.37, -0.99], "O207": [0.49, -4.71, -2.88], "O125": [-4.29, -2.92, -1.96], "O134": [3.83, 3.99, 0.94], "In32": [-2.63, -5.15, -0.07], "Zn50": [-5.19, -3.31, -0.19], "O192": [-2.81, 5.34, -2.34], "Hf151": [-1.8, -4.9, -4.18], "Hf155": [-4.94, -5.14, -2.72]}, "top, those over 0.1 Å from the start": {"H262": [0.0, 0.0, 0.0], "H261": [0.49, 0.73, -0.3], "O181": [-0.71, -0.96, 0.59], "Ga7": [-0.42, 0.77, -2.06], "Ga36": [-1.02, 0.06, 2.13], "Zn43": [1.84, -0.69, 1.67], "Ga27": [0.08, -2.69, 0.3], "O74": [0.97, -0.33, -2.51], "O107": [-1.44, 2.01, -1.15], "In39": [-2.64, -1.58, -0.8], "Ga10": [-1.24, 3.0, 0.41], "O228": [2.89, 0.97, 1.65], "O98": [2.94, 1.79, -1.01], "Hf150": [-0.06, -2.1, -3.2], "O240": [-0.17, -3.26, 2.24], "Ga13": [-3.6, 1.49, 0.9], "O224": [-1.14, 1.72, -3.62], "Zn54": [2.81, -3.22, 1.87], "O231": [-3.11, 3.51, 0.57], "O233": [-1.17, 4.48, -1.06], "O96": [4.59, -1.23, 0.34], "O62": [1.93, 4.44, -1.0], "O207": [0.62, -4.43, -2.8], "O125": [-4.2, -2.68, -1.87], "In32": [-2.5, -5.19, -0.05], "Zn50": [-4.99, -3.43, -0.25], "O192": [-2.91, 5.32, -2.67], "Hf151": [-1.89, -4.94, -4.31], "Hf155": [-4.93, -5.28, -2.84]}, "end, those over 0.1 Å from the start": {"H262": [0.56, 0.42, 0.04], "H261": [1.18, 0.69, -0.28], "O181": [-0.91, -1.12, 0.61], "Ga7": [-0.43, 0.72, -2.2], "Ga36": [-1.02, 0.0, 2.05], "Zn43": [1.92, -0.68, 1.65], "Ga27": [0.05, -2.64, 0.23], "O74": [0.94, -0.42, -2.5], "O107": [-0.8, 2.21, -1.23], "O222": [-1.72, 1.53, 1.37], "O69": [0.62, 0.32, 2.82], "O225": [-2.07, -0.11, -2.11], "O61": [-0.83, -2.57, -1.51], "In39": [-2.65, -1.53, -0.72], "Ga10": [-1.17, 3.02, 0.39], "O228": [2.89, 1.04, 1.7], "In38": [2.03, 2.86, 0.74], "O98": [2.9, 1.86, -0.92], "Hf150": [0.06, -2.29, -3.25], "O203": [0.24, 3.84, 1.19], "O240": [-0.16, -3.27, 2.3], "Ga13": [-3.6, 1.49, 0.92], "O224": [-1.14, 1.69, -3.71], "Ga22": [2.13, 1.27, 3.45], "O86": [1.64, 2.13, -3.44], "O245": [2.31, -1.95, 3.27], "Zn54": [2.81, -3.18, 1.89], "O123": [2.03, 3.06, 3.01], "O231": [-3.03, 3.5, 0.54], "O233": [-1.19, 4.58, -1.06], "O96": [4.43, -1.15, 0.44], "O62": [1.95, 4.49, -0.98], "O207": [0.71, -4.37, -2.74], "O125": [-4.22, -2.59, -1.84], "O134": [3.86, 4.08, 0.98], "In32": [-2.52, -5.18, -0.02], "Zn50": [-4.99, -3.46, -0.29], "O192": [-2.92, 5.21, -2.73], "Hf151": [-1.93, -5.02, -4.37], "Hf155": [-4.93, -5.38, -2.87]}}, "run_times": ["r²SCAN relaxation in our DFT code (260 atoms): 227 s on 16 vCPUs (AMD EPYC).", "r²SCAN single point with a search for lower states in our DFT code, 4 runs (260 to 261 atoms): 201 to 561 s each on 32 vCPUs (AMD EPYC, Intel Xeon).", "sketches of the reaction's routes from a model of springs: 5 s on 2 vCPUs (AMD EPYC).", "searches for saddles and their ends with a learned potential, and not DFT (261 atoms): 32 s on one shared H100.", "r²SCAN single point in our DFT code, 4 runs (261 atoms): 111 to 220 s each on 16 vCPUs (Intel Xeon).", "r²SCAN relaxation of a reaction's end in our DFT code, 4 runs (261 atoms): 186 to 425 s each on 16 vCPUs (AMD EPYC, Intel Xeon).", "r²SCAN elastic band in our DFT code (261 atoms): 951 s on 32 vCPUs (AMD EPYC).", "HSE06 relaxation in our DFT code (260 atoms): 405 s on 32 vCPUs (AMD EPYC).", "HSE06 single point with a search for lower states in our DFT code (260 atoms): 1,134 s on 32 vCPUs (AMD EPYC).", "HSE06 relaxation of a reaction's end in our DFT code (261 atoms): 550 s on 32 vCPUs (Intel Xeon).", "HSE06 relaxation of a reaction's end in our DFT code (261 atoms): 21 s on one H200.", "HSE06 elastic band in our DFT code (261 atoms): 173 s on one H200.", "HSE06 single point with a search for lower states in our DFT code, 3 runs (261 atoms): 58 to 64 s each on one H200.", "HISS single point with a search for lower states in our DFT code, 3 runs (261 atoms): 76 to 85 s each on one H200.", "HISS single point with a search for lower states in our DFT code (260 atoms): 1,857 s on 32 vCPUs (Intel Xeon).", "r²SCAN displacements of hydrogen in our DFT code, 3 runs (261 atoms): 440 to 689 s each on 16 vCPUs (AMD EPYC, Intel Xeon)."]}